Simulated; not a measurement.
{"formula": "C8H12Cl2O4", "space_group": "P2_1/c", "property": "refractive index and optical absorption", "method": {"name": "r²SCAN+rVV10 by independent particles, moved to HSE06's gap, without excitons, local fields, phonons or spin–orbit coupling", "program": "dft", "known_error": "In our tests on three crystals of molecules or rare-gas atoms the refractive index was 6 to 9% too high, partly because their relaxed cells are denser than the measured ones."}, "notes": ["Local fields, which are strong in a molecule or a molecular ion, would lower the index most along its bonds, and can halve the birefringence, though they hardly changed a carbonate's.", "The onsets rest on HSE06's gap, which is too narrow in such crystals, and leave out excitons, which lower a real edge and so take back much of that error, or reverse it. In our two tests, that gap lay 0.3 and 0.4 eV above the measured edge of absorption.", "Coordinates of k are in the reciprocal axes of the conventional cell.", "The remaining notes are on the crystal's structure and ground state.", "In a crystal of molecules, the gap in r²SCAN+rVV10 was typically 35 to 45% narrower than by G₀W₀ in our tests."], "values": {"refractive_index_at_long_wavelengths": 1.59, "electronic_permittivity": 2.53, "refractive_index_at_589_nm": 1.6, "refractive_index_at_589_nm_by_polarisation": {"at 36° from c": 1.56, "along b": 1.58, "at 47° from a": 1.67}, "birefringence_at_long_wavelengths": 0.106, "birefringence_at_589_nm": 0.111, "abbe_number": 66, "onset_of_direct_absorption_at_1_per_μm_eV": 7.04, "onset_above_band_gap_eV": 0.04, "onset_of_direct_absorption_at_10_per_μm_eV": 7.49, "direct_absorption_at_589_nm_per_μm": 0, "efficiency_of_an_ideal_solar_cell_0.5_μm_thick_by_direct_absorption_percent": 0.0}, "structure": {"cell": {"a": 7.834, "b": 9.579, "c": 6.912, "beta": 100.99}, "sites": [["C", "4e", 0.0165, 0.0751, 0.4723], ["C", "4e", 0.143, 0.1495, 0.6302], ["C", "4e", 0.3947, 0.5596, 0.7493], ["C", "4e", 0.4395, 0.1301, 0.7779], ["H", "4e", 0.0659, 0.0771, 0.3343], ["H", "4e", 0.105, 0.6343, 0.0539], ["H", "4e", 0.1023, 0.1455, 0.7727], ["H", "4e", 0.163, 0.2582, 0.5922], ["H", "4e", 0.3571, 0.6047, 0.8799], ["H", "4e", 0.413, 0.0524, 0.271], ["O", "4e", 0.3084, 0.0779, 0.648], ["O", "4e", 0.4269, 0.2225, 0.8936], ["Cl", "4e", 0.222, 0.5876, 0.5451]], "relaxed_in": "r²SCAN+rVV10", "starting_structure": "a measured one from the Crystallography Open Database"}, "ground_state": {"method": "r²SCAN+rVV10", "program": "dft", "energy_above_hull_meV_per_atom": 205, "magnetic_order": "none"}, "notes_on_the_results": {"notes": ["Every transition is moved up by 1.35 eV, which makes the least direct gap 7.02 eV, as in HSE06. That is also its band gap, to within 0.02 eV.", "The transition across r²SCAN+rVV10's least direct gap, at a point near k = (0, 0.17, 0), is forbidden or nearly so: its Kane energy 2|p|²/m is under 0.01 eV. The first transition at that point whose mean Kane energy is 1 eV or more lies 1.27 eV higher.", "Some polarisation reaches 1 per μm at 7.03 eV, and at 7.44 eV all of them do, a spread of 0.42 eV. The first polarisation lies perpendicular to the ab plane and the last at 35° from a, 56° apart. In between, the strongest absorption falls back to 1.0 per μm, at 7.34 eV.", "Up to 14 eV, the mean ε₂, smoothed by 0.1 eV, has peaks of 1.3 at 8.0 eV and 3.7 at 11.7 eV.", "The remaining notes are on the crystal's structure and ground state.", "Its volume ends 9% smaller than in the measured structure from which it began. The calculation leaves out thermal and zero-point expansion."]}, "run_times": {"this_property": ["HSE06 single point with band energies (52 atoms, 12 k-points, bands at 11 k-points): 30 s on 16 vCPUs (AMD EPYC).", "r²SCAN+rVV10 single point with independent-particle optics (52 atoms, 36 k-points, 18-point k-mesh for the optics, 214 bands, k·p interpolation between the k-points): 28 s on 16 vCPUs (AMD EPYC).", "r²SCAN+rVV10 single point with independent-particle optics (52 atoms, 36 k-points, 1 k-point for the optics, 91 empty bands): 25 s on 16 vCPUs (Intel Xeon).", "Together these used 22 vCPU-minutes."]}}